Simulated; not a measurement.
{"series": "Ions by the loss of OAc from In(OAc)ₙ, in the gas", "what_changes": "the number of OAc ligands, n", "about": "These values are gathered from the members' own records, and the series may have further members that aren't given here. A pair of members is compared in the methods that have both. The methods disagree on it if two put it in opposite orders, each by more than any stated margin, and it's otherwise too close to tell if one is within that margin. Signs are counted likewise. A percentage is null where the mean size is within the margin. Agreement between methods doesn't show that they're right.", "quantities": [{"quantity": "the threshold at 0 K of dissociative attachment, with the electron on what is lost, in eV", "methods_and_checks": ["A threshold is the least energy that an electron has to bring for the parts at rest, with no barrier or resonance calculated, and a negative one means that the step gives out energy. Single points in PySCF, in a triple-zeta basis with diffuse functions (quadruple zeta for CCSD(T)), on ωB97X-D3(BJ) structures, with a shared spin–orbit shift and, unless the value is vertical, zero-point energy. A member may never have been made. Each ion has the lowest form that any start reached. Other isomers weren't searched for, and may lie lower. Thresholds of attachment aren't checked against measurements."], "members": [{"member": "e⁻ + In(OAc) → In + OAc⁻", "ωB97M-V": 1.19, "PBE0-D3(BJ)": 1.15, "r²SCAN-D4": 1.23, "B2GP-PLYP-D3(BJ)": 1.23, "CCSD(T)": 1.2}, {"member": "e⁻ + In(OAc)2 → In(OAc) + OAc⁻", "ωB97M-V": -1.05, "PBE0-D3(BJ)": -1.03, "r²SCAN-D4": -0.83, "B2GP-PLYP-D3(BJ)": -1.14}, {"member": "e⁻ + In(OAc)3 → In(OAc)2 + OAc⁻", "ωB97M-V": 1.0, "PBE0-D3(BJ)": 0.88, "r²SCAN-D4": 0.91, "B2GP-PLYP-D3(BJ)": 0.97}], "agreement": {"margin": 0.05, "all methods": {"on_each_member's_sign": {"agree": 3, "disagree": 0}, "on_each_pair's_order": {"agree": 3, "disagree": 0}}, "PBE0-D3(BJ) against ωB97M-V": {"on_each_member's_sign": {"agree": 3, "disagree": 0}, "on_each_pair's_order": {"agree": 3, "disagree": 0}, "mean_difference": -0.0467, "mean_absolute_difference_as_percent_of_the_mean_size": 5.6, "mean_absolute_difference_in_changes_between_members_as_percent_of_their_mean_size": 6.2}, "r²SCAN-D4 against ωB97M-V": {"on_each_member's_sign": {"agree": 3, "disagree": 0}, "on_each_pair's_order": {"agree": 3, "disagree": 0}, "mean_difference": 0.0567, "mean_absolute_difference_as_percent_of_the_mean_size": 10.8, "mean_absolute_difference_in_changes_between_members_as_percent_of_their_mean_size": 13.8}, "B2GP-PLYP-D3(BJ) against ωB97M-V": {"on_each_member's_sign": {"agree": 3, "disagree": 0}, "on_each_pair's_order": {"agree": 3, "disagree": 0}, "mean_difference": -0.0267, "mean_absolute_difference_as_percent_of_the_mean_size": 4.9, "mean_absolute_difference_in_changes_between_members_as_percent_of_their_mean_size": 5.8}}}, {"quantity": "the threshold at 0 K of dissociative ionisation, in eV", "methods_and_checks": ["A threshold is the least energy that an electron has to bring for the parts at rest, with no barrier or resonance calculated, and a negative one means that the step gives out energy. Single points in PySCF, in a triple-zeta basis with diffuse functions (quadruple zeta for CCSD(T)), on ωB97X-D3(BJ) structures, with a shared spin–orbit shift and, unless the value is vertical, zero-point energy. A member may never have been made. Each ion has the lowest form that any start reached. Other isomers weren't searched for, and may lie lower. The check that follows covers only the members that are marked as within it. On 16 measured thresholds of dissociative ionisation (of halomethanes, three hydrides and three carbonyls), ωB97M-V is off by a mean of 0.25 eV (2.1%), which passes the limit of 3% that was set beforehand, as do its trends."], "members": [{"member": "e⁻ + In(OAc) → In⁺ + OAc + 2 e⁻", "ωB97M-V": 10.18, "PBE0-D3(BJ)": 9.99, "r²SCAN-D4": 10.01, "B2GP-PLYP-D3(BJ)": 10.13, "CCSD(T)": 10.2}, {"member": "e⁻ + In(OAc)2 → In(OAc)⁺ + OAc + 2 e⁻", "ωB97M-V": 10.98, "PBE0-D3(BJ)": 10.67, "r²SCAN-D4": 10.62, "B2GP-PLYP-D3(BJ)": 10.87}, {"member": "e⁻ + In(OAc)3 → In(OAc)2⁺ + OAc + 2 e⁻", "ωB97M-V": 11.11, "PBE0-D3(BJ)": 10.79, "r²SCAN-D4": 10.76, "B2GP-PLYP-D3(BJ)": 11.05}], "agreement": {"margin": 0.05, "all methods": {"on_each_member's_sign": {"agree": 3, "disagree": 0}, "on_each_pair's_order": {"agree": 3, "disagree": 0}}, "PBE0-D3(BJ) against ωB97M-V": {"on_each_member's_sign": {"agree": 3, "disagree": 0}, "on_each_pair's_order": {"agree": 3, "disagree": 0}, "mean_difference": -0.273, "mean_absolute_difference_as_percent_of_the_mean_size": 2.5, "mean_absolute_difference_in_changes_between_members_as_percent_of_their_mean_size": 14.0}, "r²SCAN-D4 against ωB97M-V": {"on_each_member's_sign": {"agree": 3, "disagree": 0}, "on_each_pair's_order": {"agree": 3, "disagree": 0}, "mean_difference": -0.293, "mean_absolute_difference_as_percent_of_the_mean_size": 2.7, "mean_absolute_difference_in_changes_between_members_as_percent_of_their_mean_size": 20.4}, "B2GP-PLYP-D3(BJ) against ωB97M-V": {"on_each_member's_sign": {"agree": 3, "disagree": 0}, "on_each_pair's_order": {"agree": 3, "disagree": 0}, "mean_difference": -0.0733, "mean_absolute_difference_as_percent_of_the_mean_size": 0.7, "mean_absolute_difference_in_changes_between_members_as_percent_of_their_mean_size": 6.5}}}, {"quantity": "the threshold at 0 K of dissociative attachment, with the electron on what remains, in eV", "methods_and_checks": ["A threshold is the least energy that an electron has to bring for the parts at rest, with no barrier or resonance calculated, and a negative one means that the step gives out energy. Single points in PySCF, in a triple-zeta basis with diffuse functions (quadruple zeta for CCSD(T)), on ωB97X-D3(BJ) structures, with a shared spin–orbit shift and, unless the value is vertical, zero-point energy. A member may never have been made. Each ion has the lowest form that any start reached. Other isomers weren't searched for, and may lie lower. Thresholds of attachment aren't checked against measurements."], "members": [{"member": "e⁻ + In(OAc) → In⁻ + OAc", "note": "One determinant may give only part of the spin–orbit lowering of the free In⁻, so thresholds that produce it may be too high.", "ωB97M-V": 4.18, "PBE0-D3(BJ)": 3.79, "r²SCAN-D4": 3.64, "B2GP-PLYP-D3(BJ)": 4.16, "CCSD(T)": 4.14}, {"member": "e⁻ + In(OAc)2 → In(OAc)⁻ + OAc", "ωB97M-V": 1.99, "PBE0-D3(BJ)": 1.7, "r²SCAN-D4": 1.69, "B2GP-PLYP-D3(BJ)": 1.83}, {"member": "e⁻ + In(OAc)3 → In(OAc)2⁻ + OAc", "ωB97M-V": 1.61, "PBE0-D3(BJ)": 1.35, "r²SCAN-D4": 1.31, "B2GP-PLYP-D3(BJ)": 1.45}], "agreement": {"margin": 0.05, "all methods": {"on_each_member's_sign": {"agree": 3, "disagree": 0}, "on_each_pair's_order": {"agree": 3, "disagree": 0}}, "PBE0-D3(BJ) against ωB97M-V": {"on_each_member's_sign": {"agree": 3, "disagree": 0}, "on_each_pair's_order": {"agree": 3, "disagree": 0}, "mean_difference": -0.313, "mean_absolute_difference_as_percent_of_the_mean_size": 12.1, "mean_absolute_difference_in_changes_between_members_as_percent_of_their_mean_size": 5.1}, "r²SCAN-D4 against ωB97M-V": {"on_each_member's_sign": {"agree": 3, "disagree": 0}, "on_each_pair's_order": {"agree": 3, "disagree": 0}, "mean_difference": -0.38, "mean_absolute_difference_as_percent_of_the_mean_size": 14.7, "mean_absolute_difference_in_changes_between_members_as_percent_of_their_mean_size": 9.3}, "B2GP-PLYP-D3(BJ) against ωB97M-V": {"on_each_member's_sign": {"agree": 3, "disagree": 0}, "on_each_pair's_order": {"agree": 3, "disagree": 0}, "mean_difference": -0.113, "mean_absolute_difference_as_percent_of_the_mean_size": 4.4, "mean_absolute_difference_in_changes_between_members_as_percent_of_their_mean_size": 5.4}}}]}